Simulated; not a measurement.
{"formula": "SrLa2Al2O7", "space_group": "I4/mmm", "property": "point defect", "of": {"defect": "O vacancy", "site": ["O", "2b", 0, 0, 0.5]}, "method": {"name": "DD-RSH-CAM supercell at one k-point, with the atoms held where r²SCAN left them after a search in PBEsol, and corrected for its size", "program": "VASP 6.6.1, with our DFT code for the band gap and the permittivities, and pydefect 0.10.1 for the correction", "known_error": "Seven anion vacancies' levels were 0.2 eV from measured ones on average."}, "notes": ["Charges from +2 to 0 were calculated, in a supercell of 108 atoms whose images lie 11.3 Å apart. There, at one mean-value k-point, away from Γ, VASP relaxed nine defect structures with PBEsol, and then, with r²SCAN, the best at each charge that the defect held. A relaxation stops, often at its first step in the second functional, once it is predicted to gain under 4 meV more in the first or 8 meV in the second, and that gain is counted. One that runs out of steps may have up to 50 meV left. The size correction (after Kumagai and Oba) uses a static permittivity of 20 to 26 by axis. Of three sites it is on the one that is lowest at a charge of +2, by 0.30 and 0.72 eV in PBEsol. Its other charges were started only there, and on another site its levels may differ.", "In our tests on nine oxides of Zn, Cd or main-group metals, DD-RSH-CAM's gap was always wider than the measured one, by 0.7 eV on average. So this gap may be too wide, and levels may lie nearer one edge or both than is given.", "The remaining notes are on the crystal's structure and ground state.", "The gap in r²SCAN is typically 20 to 30% too narrow, by our tests."], "caution": "Some of these results are doubtful; see the notes after them.", "structure": {"cell": {"a": 3.751, "c": 20.582}, "sites": [["Sr", "2a", 0, 0, 0], ["La", "4e", 0, 0, 0.1801], ["Al", "4e", 0, 0, 0.4107], ["O", "2b", 0, 0, 0.5], ["O", "4e", 0, 0, 0.2992], ["O", "8g", 0, 0.5, 0.099]], "relaxed_in": "r²SCAN", "starting_structure": "a calculated one from the Materials Project"}, "values": {"host_band_gap_eV": 5.63, "stable_charges": [2, 1, 0], "further_charges_may_be_stable": true, "transition_levels": [{"charges": "+2/+1", "above_valence_band_eV": 4.49, "below_conduction_band_eV": 1.15}, {"charges": "+1/0", "above_valence_band_eV": 5.05, "below_conduction_band_eV": 0.58}]}, "ground_state": {"method": "r²SCAN", "program": "our DFT code", "energy_above_hull_meV_per_atom": 8, "magnetic_order": "none"}, "notes_on_the_results": {"notes": ["VASP then ran DD-RSH-CAM on three of the defect's structures and on the perfect cell, with the atoms held. Those are the states that were stable in r²SCAN or might become so, and the hybrid hasn't tested any other charge. The valence-band top is the perfect cell's highest level, moved by r²SCAN's step from its k-point to the true top, and the gap of 5.6 eV is DD-RSH-CAM's by our DFT code. DD-RSH-CAM's share of exact exchange falls from 100% at short range to 25% at long range, which is the inverse of the crystal's electronic permittivity, and is half way between at 0.3 Å.", "As the Fermi level rises through the gap, the defect's charge goes from +2 to +1, then 0. (+2/+1) lies 4.49 eV above the valence-band top and 1.15 eV below the conduction-band bottom. (+1/0) lies 5.05 eV above the valence-band top and 0.58 eV below the conduction-band bottom. No negative state was found to be stable in the gap.", "Counting from the valence-band top, the study from r²SCAN's energies, in HSE06's gap of 4.4 eV, has (+2/+1) at 3.64 eV; (+1/0) at 4.19 eV. That puts (+2/+1) 0.74 eV and (+1/0) 0.19 eV below HSE06's conduction-band bottom.", "At a charge of +2, its 2 nearest Al (at first 1.84 Å away) move about 0.4 Å outwards. At a charge of +1, with one unpaired electron, its 2 nearest Al (at first 1.84 Å away) move about 0.25 Å outwards. At a charge of 0, its 2 nearest Al (at first 1.84 Å away) move about 0.15 Å inwards.", "Much of the conduction-band bottom lies on La, whose 4f levels r²SCAN misplaces, so the defect's levels are less sure than usual. No run was made at a negative charge, since the search stops where PBEsol shows no level of the defect's own for more electrons, so such a state isn't ruled out."]}, "run_times": {"this_property": ["Our DFT code, r²SCAN DFPT permittivity and Born charges with their ground state (12 atoms, 72 k-points, further k-points of its own for the field's response): 25 s on 4 vCPUs (Intel Xeon Platinum 8259CL).", "Our DFT code, RPA@r²SCAN dielectric matrix at one q-point with its ground state (12 atoms, 9 k-points, 1,300 empty bands, 150 eV screening cutoff): 18 s on 16 vCPUs (AMD EPYC).", "Our DFT code, DD-RSH-CAM single point (12 atoms, 49 k-points): 14 s on 16 vCPUs (AMD EPYC).", "Our DFT code, DD-RSH-CAM's screened stand-in single point with band energies (12 atoms, 49 k-points, bands at 4 k-points): 26 s on 16 vCPUs (AMD EPYC).", "Our DFT code, r²SCAN single point (12 atoms, 72 k-points): 7 s on 4 vCPUs (Intel Xeon Platinum 8488C).", "Our DFT code, HSE06 single point with band energies (12 atoms, 49 k-points, bands at 4 k-points): 49 s on 16 vCPUs (AMD EPYC).", "Our DFT code, r²SCAN single point with band energies (12 atoms, 144 k-points, bands at 4 k-points): 8 s on 4 vCPUs (Intel Xeon).", "Our DFT code, r²SCAN DFPT Γ-point phonons, permittivity and Born charges with their ground state (12 atoms, 72 k-points, further k-points of its own for the field's response): 82 s on 4 vCPUs (Intel Xeon Platinum 8124M).", "pydefect, finite-size charge corrections, 10 runs: 2 to 3 s each on 4 vCPUs, summing to 26 s.", "Its runs, timed or not, include those on the perfect crystal, and the semilocal search for the defect's structures."]}}